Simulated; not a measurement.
{"what": "The least recoil energy that knocks O off a surface, as in sputtering and in the ion step of plasma atomic layer etching", "surface": "bare Al(110), then modified (added O: 6 in the cell, or 6.7 per nm²)", "kick": "It's given to the O atom, along the outward normal.", "series": "Other records change the material, its ending, the modifier, its coverage, the kicked atoms or the angle.", "method": "Born–Oppenheimer molecular dynamics in plane-wave PAW DFT, with r²SCAN in VASP, a cutoff of 400 eV and no dipole correction. It has a shifted 2×2 mesh, Gaussian smearing of 0.2 eV, whose free energy it follows, and the PAW files Al and O.", "search": "The kicked atoms are given one common velocity, and the rest start still, at 0 K. Velocity Verlet moves them on VASP's forces, with no thermostat and a time step that keeps each move under about 0.1 Å. As bonds stretch, the electrons are solved again from spin-polarised starts, and a lower state is taken. A trial near the threshold then goes back to about where that state became the lower. The energy that it still gains is added to the outward motion of the kicked atoms and their ligands. A trial ends once the leading atom has turned back, or has come clear, with whatever it carries, by 2.5 Å more than the covalent radii's sum and at least 4 Å, or by 0.8 Å less once it's over the whole slab and pulled by under 0.2 eV/Å. One that does neither in 1.6 ps or 700 steps, or that nears the slab's next image, counts as not leaving. One that is clear counts as leaving if it has energy to spare. That is its kinetic energy along the normal, less the binding that remains and the numerical drift of the total energy, of which a hot molecule, or one with atoms that weren't kicked, is charged only its rise's share. The binding comes from the slab and the fragment calculated apart, each neutral and as it stands. Kicks are tried until one that takes it off and one that doesn't lie within 6%. That assumes that a stronger kick never does less, which can fail where the atom runs into others or can take them with it. Where that seemed likely, a weaker kick was tried too.", "limits": "This is one site and one direction, and counts only the first flight. What leaves is taken to be neutral, and the electrons stay in their lowest state that was found. Their total spin is free to change, which a real flight may be too quick for, and would then cost more. There are no vibrations, which would spread the threshold, and no spin–orbit coupling, which would lower it for a heavy open-shell atom. It isn't the ion energy at which sputtering begins, since an ion passes on only part of its energy, and that has to be turned outwards.", "check_against_measurements": "Three thresholds in r²SCAN were checked against electron-beam damage. A threshold's largest part is the energy to free an atom, which was checked by 24 elements' cohesive energies, without zero-point or spin–orbit terms. In r²SCAN those are a mean of 0.36 eV (6%) off, and the differences between elements 0.51 eV (25%), of which 94% have the right sign. The three thresholds meet the marks that were set beforehand, but those differences miss theirs, of 20%, so a comparison between elemental solids is rough. Its bonds to other elements weren't checked.", "slab": "Al₆₄O₆, over 90 Å². The slab was cut from the bulk crystal, with 8 atomic layers. The lowest 3 are held at the bulk's places. The modified layer is the lowest, in r²SCAN+rVV10 in our DFT code, of those that learned potentials proposed after 6,303 trial structures. A plasma leaves a layer that is less ordered, and often thicker. Its lattice is r²SCAN+rVV10's, from our DFT code. Its free atoms were relaxed in r²SCAN in VASP, to a largest force of 0.03 eV/Å.", "threshold_in_r²SCAN": {"eV": 10.3, "between_eV": [10.01, 10.56], "found": "as the middle of those two kicks, to within 2.7%", "the_O_leaves_just_above_it_as": "O", "ratio_to_the_frozen_removal_energy": 1.19}, "the_kicked_atoms": {"about": "In r²SCAN, before the kick. Bonds are judged by distance, up to 1.25 times the covalent radii's sum, but none is counted between a compound's cations, and only one for an H on a non-metal. Bader's charges scatter by about 0.1 e between like atoms.", "kicked_mass_Da": 16.0, "depth_of_the_O_under_the_highest_atom_Å": 0.0, "bonds_to_the_rest_Å": {"O–Al": [1.73, 1.73]}, "Bader_charges_e": {"the_kicked_O": -1.65, "mean_of_the_atoms_that_hold_it": {"Al": 2.46}}}, "frozen_removal_energy": {"about": "The energy to take the kicked atoms far away with every atom frozen, theirs and the slab's, as single points on the r²SCAN structure. The slab and the free atoms are each neutral, and each the lowest that a few starting spins led to. The other methods start from r²SCAN's electronic states, and only rVV10 has long-range dispersion. Nothing relaxes, so it's more than a desorption energy.", "eV": {"r²SCAN": 8.64, "r²SCAN+rVV10": 8.7, "PBEsol": 8.89, "RPBE": 8.14}, "the_methods": "agree that it costs energy", "spread_eV": 0.75, "spread_%_of_r²SCAN's": 8.6, "moments_in_r²SCAN_μB": {"free O": 2, "the slab that is left": 0.0}}, "trials_in_r²SCAN": [{"kick_eV": 10.01, "outcome": "the O turned back", "after_fs": 128, "steps_calculated": 57, "highest_rise_Å": 2.76, "gained_by_changes_of_spin_state_eV": 0.34, "drift_of_the_total_energy_%_of_the_kick": -0.2}, {"kick_eV": 10.56, "outcome": "O leaves", "after_fs": 59, "steps_calculated": 55, "highest_rise_Å": 3.26, "kinetic_energy_along_the_normal_eV": 1.1, "binding_that_remains_eV": 0.24, "spare_eV": 0.84, "gained_by_changes_of_spin_state_eV": 0.08, "drift_of_the_total_energy_%_of_the_kick": 0.1}, {"kick_eV": 11.14, "outcome": "O leaves", "after_fs": 49, "steps_calculated": 53, "highest_rise_Å": 3.19, "drift_of_the_total_energy_%_of_the_kick": 0.1}, {"kick_eV": 12.39, "outcome": "O leaves", "after_fs": 40, "steps_calculated": 51, "highest_rise_Å": 3.11, "kinetic_energy_along_the_normal_eV": 3.28, "binding_that_remains_eV": 0.27, "spare_eV": 3.01, "gained_by_changes_of_spin_state_eV": 0.06, "drift_of_the_total_energy_%_of_the_kick": 0.1}], "the_slowest_flight_that_left": {"about": "In r²SCAN, after the kick of 10.56 eV. The rise, the kinetic energy and the pull are along the normal, for the centre of mass of the kicked atoms with any ligands that hung on them, less any that have broken away. Their moment is that within the PAW spheres, which hold only part of it.", "columns": ["fs", "rise_Å", "kinetic_energy_eV", "the_cell's_potential_energy_eV", "pull_back_eV_per_Å", "moment_μB"], "rows": [[4.95, 0.54, 8.25, 2.25, 6.7, 0.0], [10.99, 1.06, 4.72, 5.53, 6.23, 0.0], [19.34, 1.58, 2.28, 7.62, 3.06, 0.34], [28.22, 2.02, 1.78, 8.22, 1.08, 1.28], [40.5, 2.55, 1.34, 8.74, 0.59, 1.35], [54.28, 3.08, 1.14, 8.8, 0.21, 1.38]], "hardest_pull_eV_per_Å": 6.89, "at_a_rise_of_Å": 0.62, "as_O_comes_clear": {"angle_from_the_normal_deg": 10, "kinetic_energy_of_its_sideways_motion_eV": 0.04, "kinetic_energy_of_the_slab_eV": 0.59, "largest_move_of_an_atom_of_the_slab_Å": 0.45}}, "least_energy_of_a_particle_that_could_give_the_kick": {"about": "By the kinematics of one elastic head-on collision, from the r²SCAN threshold. They hold only for one direct hit from behind the atom, as by an electron that has crossed a thin foil, and aren't thresholds for a plasma's ions.", "an_ion_eV": {"He": 16.1, "Ne": 10.4, "Ar": 12.6, "Kr": 19.1, "Xe": 26.6}, "an_electron_keV": 70.2}, "tests_of_the_method": {"The frozen removal energy in r²SCAN on a shifted 3×4 mesh": {"eV": 8.68, "difference_eV": 0.04, "difference_%": 0.5}}, "structure": {"about": "In Å, with atoms counted from 0.", "cell": [[11.281, 0.0, 0.0], [0.0, 7.977, 0.0], [0.0, 0.0, 26.5]], "symbols": ["Al", "Al", "Al", "Al", "Al", "Al", "Al", "Al", "Al", "Al", "Al", "Al", "Al", "Al", "Al", "Al", "Al", "Al", "Al", "Al", "Al", "Al", "Al", "Al", "Al", "Al", "Al", "Al", "Al", "Al", "Al", "Al", "Al", "Al", "Al", "Al", "Al", "Al", "Al", "Al", "Al", "Al", "Al", "Al", "Al", "Al", "Al", "Al", "Al", "Al", "Al", "Al", "Al", "Al", "Al", "Al", "Al", "Al", "Al", "Al", "Al", "Al", "Al", "Al", "O", "O", "O", "O", "O", "O"], "positions": [[1.41, 1.994, 2.0], [1.41, 5.983, 2.0], [4.23, 1.994, 2.0], [4.23, 5.983, 2.0], [7.051, 1.994, 2.0], [7.051, 5.983, 2.0], [9.871, 1.994, 2.0], [9.871, 5.983, 2.0], [2.82, 3.988, 3.41], [2.82, 0.0, 3.41], [5.64, 3.988, 3.41], [5.64, 0.0, 3.41], [8.461, 3.988, 3.41], [8.461, 0.0, 3.41], [0.0, 3.988, 3.41], [0.0, 0.0, 3.41], [4.23, 5.983, 4.82], [4.23, 1.994, 4.82], [7.051, 5.983, 4.82], [7.051, 1.994, 4.82], [9.871, 5.983, 4.82], [9.871, 1.994, 4.82], [1.41, 5.983, 4.82], [1.41, 1.994, 4.82], [5.637, 0.004, 6.259], [5.637, 3.984, 6.259], [8.482, -0.023, 6.274], [8.482, 4.012, 6.274], [0.004, -0.013, 6.246], [0.004, 4.001, 6.246], [2.802, -0.004, 6.265], [2.802, 3.992, 6.265], [7.074, 1.994, 7.705], [7.05, 5.983, 7.75], [9.874, 1.994, 7.731], [9.889, 5.983, 7.807], [1.407, 1.994, 7.775], [1.398, 5.983, 7.723], [4.213, 1.994, 7.697], [4.219, 5.983, 7.694], [8.458, 4.025, 9.165], [8.458, -0.036, 9.165], [-0.039, 3.926, 9.147], [-0.039, 0.062, 9.147], [2.817, 3.958, 9.218], [2.816, 0.031, 9.218], [5.652, 3.944, 9.125], [5.652, 0.045, 9.124], [9.379, 5.983, 10.884], [9.853, 1.994, 10.677], [1.122, 5.983, 10.462], [1.407, 1.994, 10.767], [4.195, 5.983, 10.39], [4.23, 1.994, 10.546], [4.751, 5.983, 12.936], [7.153, 1.994, 10.496], [-0.183, -0.063, 11.882], [-0.183, 4.051, 11.882], [2.455, -0.322, 12.017], [2.454, 4.31, 12.016], [4.904, 0.713, 13.551], [4.904, 3.276, 13.55], [6.965, -0.61, 11.49], [6.965, 4.599, 11.49], [3.599, 4.515, 13.393], [4.594, 1.994, 12.281], [3.599, -0.527, 13.394], [5.137, 1.995, 14.686], [6.035, 7.392, 13.048], [6.035, 4.573, 13.049]], "held_atoms": [0, 1, 2, 3, 4, 5, 6, 7, 8, 9, 10, 11, 12, 13, 14, 15, 16, 17, 18, 19, 20, 21, 22, 23], "kicked_atoms": [67], "direction_of_the_kick": [0, 0, 1], "moves_of_over_0.2_Å_by_the_end_of_the_trial_at_10.56_eV": {"Al 53": [0.1, 0.0, 0.41], "Al 60": [0.01, -0.08, 0.36], "Al 61": [0.01, 0.08, 0.36], "O 65": [0.05, 0.0, 0.45], "O 67": [-0.32, 0.0, 3.26]}}, "run_times": ["r²SCAN relaxation in VASP (70 atoms): 1,420 s on 32 vCPUs (AMD EPYC).", "single point in VASP (r²SCAN), 7 runs (69 to 70 atoms): 74 to 515 s each on 32 vCPUs (AMD EPYC, Intel Xeon).", "single points of a free atom or molecule in VASP, in several spin states (r²SCAN) (1 atoms): 37 s on 16 vCPUs (AMD EPYC).", "a leg of a r²SCAN trajectory in VASP, 5 runs (70 atoms): 3,052 to 8,191 s each on 32 vCPUs (AMD EPYC).", "single points in VASP (r²SCAN, r²SCAN+rVV10, PBEsol, RPBE), 2 runs (69 to 70 atoms): 217 to 270 s each on 32 vCPUs (AMD EPYC).", "single points of a free atom or molecule in VASP, in several spin states (r²SCAN, r²SCAN+rVV10, PBEsol, RPBE) (1 atoms): 45 s on 16 vCPUs (AMD EPYC).", "r²SCAN single point in VASP, with Bader's charges by critic2 (70 atoms): 167 s on 32 vCPUs (AMD EPYC)."]}